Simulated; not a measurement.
{"title": "Co-reactant's ligand exchange, on α-cristobalite SiO₂(101) with 4.9 single silanols per nm²: first ZnCl₂ binds at O–H and loses Cl as HCl; and in this step H₂O replaces the grafted group's Cl with OH, releasing HCl", "sort": "co-reactant's ligand exchange", "process": "Steps of this sort occur in a co-reactant's half-cycle of atomic layer deposition. These molecules and this surface are one of many combinations that were calculated for comparison, and need not be a working process.", "equation": "O–ZnCl* + H₂O → O–Zn(OH)* + HCl", "notation": "A star marks what is bound to the surface. The atoms before a grafted atom count the surface's hydrogens that its ligands have taken, and it may be bonded to more.", "surface": "α-cristobalite SiO₂(101) with 4.9 single silanols per nm², carrying the product of O–H* + ZnCl₂ → O–ZnCl* + HCl. Its Zn atom is bonded to one O and one OH of the face's own", "molecules": ["ZnCl₂, zinc dichloride", "H₂O, water", "HCl, hydrogen chloride"], "series": [{"series": "on several surfaces: first ZnCl₂ binds at X–H and loses Cl as HCl; and in this step H₂O replaces the grafted group's Cl with OH, releasing HCl", "what_changes": "the surface", "here": "α-cristobalite SiO₂(101) with 4.9 single silanols per nm²"}, {"series": "on α-cristobalite SiO₂(101) with 4.9 single silanols per nm²: first MCl₂ binds at O–H and loses Cl as HCl; and in this step H₂O replaces the grafted group's Cl with OH, releasing HCl", "what_changes": "the central atom M", "here": "Zn"}, {"series": "on α-cristobalite SiO₂(101) with 4.9 single silanols per nm²: first ZnL₂ binds at O–H and loses L as HL; and in this step H₂O replaces the grafted group's L with OH, releasing HL", "what_changes": "the ligand L", "here": "Cl"}, {"series": "on α-cristobalite SiO₂(101) with 4.9 single silanols per nm²: first ZnCl₂ binds at O–H and loses Cl as HCl; and in this step HY replaces the grafted group's Cl with Y, releasing HCl", "what_changes": "the molecule HY", "here": "H₂O"}, {"series": "on α-cristobalite SiO₂(101) with 4.9 single silanols per nm²: first ZnCl₂ binds at O–H and loses Cl as HCl; and in this step H₂O replaces the grafted group's Cl with OH, releasing HCl, with or without a helper, whose own adsorption counts in energies from the gas", "what_changes": "the helping molecule", "here": "none"}], "method": {"slab": "The slab was cut from the bulk crystal, with two sheets of tetrahedra. Its lowest layers are held at the bulk's places, and their cut bonds are capped with H. Its top was annealed with the learned potential PET-MAD-S 1.6, and r²SCAN+rVV10 then chose among several forms. The cell has r²SCAN+rVV10's own lattice constants. For this record DFT relaxed all but the 40 held atoms of the slab's 113 (ZnSi₃₂H₁₅O₆₄Cl), in a periodic cell of 12.86 by 12.86 Å at 99° (1.63 nm²) that is 25 Å high. Any DFT that went into making the slab beforehand, as for its lattice constants, was done in our DFT code, another plane-wave PAW code.", "dft": "Plane-wave PAW DFT in VASP 6.6.1, with a cutoff of 500 eV, the Γ point alone, Gaussian smearing of 0.01 eV and a dipole correction. Each gas is one molecule in a box, at the same cutoff. The PAW datasets are VASP's Cl_h, H_GW, O_GW_new, Si and Zn_GW, whose projectors are applied in real space on slabs. Structures were converged on r²SCAN+rVV10's own forces, to 0.03 eV/Å unless a doubt says otherwise, by our optimiser, in which a learned potential only chooses the next point. Each energy is then a single point from a fresh start, with its total moment held at a whole number. Where a closed shell on a slab had orbitals that polarise easily, or a narrow gap, a start with opposed moments was tried too, and a triplet if that won, if the gap was narrow or, in r²SCAN+rVV10, if one atom had filled and empty levels close together. A molecule with a small gap was tried at other total moments. Other methods began from r²SCAN+rVV10's moments, and on a slab kept an open shell's total. The lowest state is given, and that search can miss a lower one. The values in HSE06-D3(BJ), rev-vdW-DF2 and RPBE are such single points on r²SCAN+rVV10's structures, and not those methods' own minima or saddles. RPBE has no dispersion term, so can put a state that dispersion binds, as it does a large adsorbed molecule, far too high. Short launches in RPBE start each run, seed its spins, and print the charges of r²SCAN+rVV10's orbitals, which they then hold still. Their energies and forces, of which VASP can warn, aren't used.", "search": "Paths were searched with the potential PET-MAD (PET-MAD-S 1.6, learned from r²SCAN without spin), with D3(BJ) added. From 3 choices of reacting atoms it relaxed 201 poses with the bonds half made, tried to climb from 31 of them to saddles, and drove the bonds from 20 other starts, and found 23 paths, repeats included. The choices were of these sorts: at the grafted Zn, with the molecule's hydrogen going straight to the Cl; at the grafted Zn, with the molecule's proton passed on by an OH bonded to one Si; at the grafted Zn, with the molecule's proton passed on by an OH bonded to one Si and one Zn. A second learned potential made 152 further searches for saddles and relaxed 200 poses of the adsorbed gas. 2 of the lowest paths were then tried in DFT. The record gives one that runs downhill from the gas if there is one, and otherwise the lowest, preferring those without side reactions. Each saddle has a negative curvature in DFT, and was followed down on both sides. A lower path, or another reaction altogether, may exist. Any barrier between the gas and the path's start wasn't searched for in DFT.", "clusters": "A value “on a cluster” is the slab's in HSE06-D3(BJ), plus the named method's less HSE06-D3(BJ)'s on H11ClO4Si2Zn, which is cut from each structure around the reacting atoms, with H on its 7 cut bonds. A gas is its own cluster. Those runs are PySCF's, all-electron and scalar-relativistic (X2C), with density fitting and no counterpoise correction. The functionals are in x2c-TZVPPall with added diffuse functions, and the VV10 and rVV10 terms are evaluated on densities that were converged without them. CCSD(T) is on restricted Hartree–Fock orbitals in x2c-TZVPPall, with a frozen core, and without the empty natural orbitals that MP2 and HSE06 hardly fill. MP2 adds those orbitals and the step to x2c-QZVPPall with diffuse functions, without extrapolating. Whatever the cluster leaves out, such as most of a molecule's binding by dispersion, stays the hybrid's. As a test of the cut, the change from r²SCAN+rVV10 to HSE06-D3(BJ) in the barrier differs by 0.00 eV between cluster and slab, or 0% of that value. In six other cases, ωB97M-V's values on a cluster lay a mean 0.07 eV (6%) from its values on the whole slab in our DFT code, mostly binding more, and 0.19 eV (25%) for one adsorption.", "zero_point_terms": "They are harmonic, from the vibrations of 9 atoms at and around the reacting bonds, with all the others held. Each is for r²SCAN+rVV10's own states, and needn't suit a method whose value is between others. DFT's are from central differences of 0.03 Å, which soften the turning of an X–H, so that a free H₂'s or HF's reads up to about 200i cm⁻¹. "}, "known_errors": ["This sort of step missed our check against measurements. Against 4 measured apparent activation energies, of silanes with silica's OH and of water with Al–CH₃, with zero-point terms added, r²SCAN+rVV10 was off by 0.27 eV on average (31% of their mean size), and too low in 2. On the same structures the error was 0.26 eV (30%) in HSE06-D3(BJ), 0.28 eV (33%) in rev-vdW-DF2, 0.48 eV (56%) in RPBE. Of 5 differences over 0.3 eV between those cases, r²SCAN+rVV10 had the right sign in 3, and was off by 0.45 eV (55%) on average. One reference was measured in supercritical CO₂, and one is our slope through two measured rates. No barrier of a metal precursor, or on a nitride, was checked. As a rough test of energies, one molecule's ligand exchanges in r²SCAN+rVV10 released this share of a whole cycle's measured heat, which includes the film's condensation: 72% for Al₂O₃. These checks, and any counts of repeated searches, are from calculations in our DFT code, another code. On our DFT code's structures for 81 cases, VASP's barriers and energies differed from that code's by a mean 0.016 eV in r²SCAN+rVV10 (1.4% of their mean size), by 0.009 eV or less in HSE06-D3(BJ) and RPBE (under 1%), and by 0.031 eV in rev-vdW-DF2 (3%). In the 38 quickest of 64 cases that were repeated whole, r²SCAN+rVV10's values differed by a median 0.013 eV (1%). But three of those searches ended with another path or site, and had values up to fourfold, or 1.5 eV, apart.", "In 97 random steps of this kind, searched with one potential, a second search with twice the tries found a path more than 0.1 eV lower, or one with no barrier, in 16, where barriers averaged 0.9 eV. Three slower ones hadn't ended, and neither search can find a mechanism that wasn't among its routes.", "In our DFT code, a finer k-mesh moved barriers and reaction energies by under 0.01 eV on average (under 1%), and by 0.17 eV at most.", "Energies are electronic ones, extrapolated to no smearing, with no zero-point, thermal or entropy terms and no spin–orbit coupling. They hold for this slab and coverage, and the slab's size wasn't varied for this case."], "reacting_bonds": {"site_and_mechanism": "at the grafted Zn, with the molecule's proton passed on by an OH bonded to one Si and one Zn", "bonds_to_form": ["Zn112–O114", "H115–O105", "H109–Cl113"], "bonds_to_break": ["O114–H115", "O105–H109"], "bonds_free_to_break_or_stay": ["Zn112–Cl113"]}, "outcome": "One saddle was found on the path. The path's largest rise is from the path's start to the products apart.", "values": [{"quantity": "barrier", "definition": "The energy of the saddle less that of the path's start.", "eV": {"r²SCAN+rVV10": 1.46, "CCSD(T) on a cluster": 1.77, "HSE06-D3(BJ)": 1.55, "rev-vdW-DF2": 1.32, "RPBE": 1.51, "ωB97M-V on a cluster": 1.72}, "agreement": "The slab's 3 methods with dispersion span 0.23 eV, or 16% of r²SCAN+rVV10's value.", "zero_point_term_to_add_eV": {"r²SCAN+rVV10": -0.21}}, {"quantity": "saddle's energy from the gas", "definition": "The energy of the saddle less that of the reactants apart. It's negative where the saddle lies below the gas's level.", "eV": {"r²SCAN+rVV10": 0.4, "CCSD(T) on a cluster": 0.71, "HSE06-D3(BJ)": 0.57, "rev-vdW-DF2": 0.41, "RPBE": 0.94, "ωB97M-V on a cluster": 0.71}, "agreement": "The slab's 3 methods with dispersion agree on the sign, and span 0.17 eV, or 42% of r²SCAN+rVV10's value. RPBE, without dispersion, has the same sign as r²SCAN+rVV10.", "zero_point_term_to_add_eV": {"r²SCAN+rVV10": -0.11}}, {"quantity": "reverse barrier", "definition": "The energy of the saddle less that of the path's end.", "eV": {"r²SCAN+rVV10": 0.05, "CCSD(T) on a cluster": 0.2, "HSE06-D3(BJ)": 0.08, "rev-vdW-DF2": 0.08, "RPBE": 0.17, "ωB97M-V on a cluster": 0.18}, "agreement": "The slab's 3 methods with dispersion span 0.03 eV.", "zero_point_term_to_add_eV": {"r²SCAN+rVV10": -0.1}}, {"quantity": "largest rise", "definition": "Each method's own largest rise from one state to a later one, between the reactants and the products, among the states that it calculated. In r²SCAN+rVV10 it's from the path's start to the products apart.", "eV": {"r²SCAN+rVV10": 1.88, "CCSD(T) on a cluster": 1.94, "HSE06-D3(BJ)": 1.92, "rev-vdW-DF2": 1.67, "RPBE": 1.51, "ωB97M-V on a cluster": 1.93}, "agreement": "The slab's 3 methods with dispersion span 0.25 eV, or 13% of r²SCAN+rVV10's value.", "zero_point_term_to_add_eV": {"r²SCAN+rVV10": -0.17}}, {"quantity": "adsorption energy", "definition": "The energy of the path's start less that of the reactants apart. It's negative where the gas binds, before it reacts. Only places near the reacting sites were searched.", "eV": {"r²SCAN+rVV10": -1.06, "CCSD(T) on a cluster": -1.06, "HSE06-D3(BJ)": -0.98, "rev-vdW-DF2": -0.92, "RPBE": -0.57, "ωB97M-V on a cluster": -1.01}, "agreement": "The slab's 3 methods with dispersion agree on the sign, and span 0.14 eV, or 13% of r²SCAN+rVV10's value. RPBE, without dispersion, has the same sign as r²SCAN+rVV10.", "zero_point_term_to_add_eV": {"r²SCAN+rVV10": 0.1}}, {"quantity": "reaction energy", "definition": "The energy of the products apart less that of the reactants apart. It's negative where the step releases energy. The surface after was relaxed from this path's end, and may not be in its lowest form.", "eV": {"r²SCAN+rVV10": 0.82, "CCSD(T) on a cluster": 0.88, "HSE06-D3(BJ)": 0.94, "rev-vdW-DF2": 0.76, "RPBE": 0.86, "ωB97M-V on a cluster": 0.92}, "agreement": "The slab's 3 methods with dispersion agree on the sign, and span 0.18 eV, or 22% of r²SCAN+rVV10's value. RPBE, without dispersion, has the same sign as r²SCAN+rVV10.", "zero_point_term_to_add_eV": {"r²SCAN+rVV10": -0.06}}, {"quantity": "reaction energy to the lowest product found", "definition": "The same equation's energy, to the lowest product of a separate search over sites and conformers, which a learned potential proposed and DFT relaxed. No path to that product was calculated. This case's series take this value. Its route or site, before it relaxed: at the grafted Zn, with the molecule's proton passed on by an OH bonded to one Si and one Zn. In it O105 is bonded to H115, Si82 and Zn112; Zn112 is bonded to O98, O114 and O105; O114 is bonded to H116 and Zn112; H115 is bonded to O105.", "eV": {"r²SCAN+rVV10": 0.7, "HSE06-D3(BJ)": 0.8, "rev-vdW-DF2": 0.64, "RPBE": 0.72}, "agreement": "The slab's 3 methods with dispersion agree on the sign, and span 0.16 eV, or 23% of r²SCAN+rVV10's value. RPBE, without dispersion, has the same sign as r²SCAN+rVV10."}, {"quantity": "reaction energy before anything leaves", "definition": "The energy of the path's end less that of the reactants apart.", "eV": {"r²SCAN+rVV10": 0.35, "CCSD(T) on a cluster": 0.5, "HSE06-D3(BJ)": 0.49, "rev-vdW-DF2": 0.33, "RPBE": 0.78, "ωB97M-V on a cluster": 0.54}, "agreement": "The slab's 3 methods with dispersion agree on the sign, and span 0.16 eV, or 46% of r²SCAN+rVV10's value. RPBE, without dispersion, has the same sign as r²SCAN+rVV10.", "zero_point_term_to_add_eV": {"r²SCAN+rVV10": -0.01}}, {"quantity": "desorption energy of what leaves", "definition": "The energy of the products apart less that of the path's end. It includes the surface's relaxation afterwards, and no barrier to it was searched for.", "eV": {"r²SCAN+rVV10": 0.47, "CCSD(T) on a cluster": 0.38, "HSE06-D3(BJ)": 0.45, "rev-vdW-DF2": 0.43, "RPBE": 0.08, "ωB97M-V on a cluster": 0.38}, "agreement": "The slab's 3 methods with dispersion agree on the sign, and span 0.04 eV, or 9% of r²SCAN+rVV10's value. RPBE, without dispersion, has the same sign as r²SCAN+rVV10.", "zero_point_term_to_add_eV": {"r²SCAN+rVV10": -0.05}}], "rate_constants": {"about": "log₁₀ of rates in s⁻¹ over one saddle at one site, by harmonic transition-state theory. Each takes its method's energies, and r²SCAN+rVV10's quantum vibrations of the atoms that the zero-point terms cover, with those under 50 cm⁻¹ raised to that. The spread is that of the methods with dispersion. It isn't the whole error, since tunnelling, other paths, anharmonic motion and the other atoms' entropy are left out. None is given where a barrier is too low for the theory, or from a molecule that the method binds by under 3kT. They haven't been checked against measurements, and aren't rates of growth or etching.", "tables": [{"of": "From the gas over the saddle. It's for a free site and an ideal gas at 1 Torr, and holds while adsorbed molecules mostly desorb again. None is given where they would mostly fill the site. The products lie above this saddle, so the whole step can be far slower.", "rates": [{"celsius": 200, "log10_per_second": {"r²SCAN+rVV10": null, "CCSD(T) on a cluster": null, "HSE06-D3(BJ)": -2.9, "rev-vdW-DF2": -1.2, "RPBE": -6.9, "ωB97M-V on a cluster": -4.4}}, {"celsius": 300, "log10_per_second": {"r²SCAN+rVV10": -0.6, "CCSD(T) on a cluster": -3.3, "HSE06-D3(BJ)": -2.1, "rev-vdW-DF2": -0.7, "RPBE": -5.4, "ωB97M-V on a cluster": -3.4}, "spread_in_decades": 2.8}, {"celsius": 400, "log10_per_second": {"r²SCAN+rVV10": -0.3, "CCSD(T) on a cluster": -2.5, "HSE06-D3(BJ)": -1.5, "rev-vdW-DF2": -0.3, "RPBE": -4.3, "ωB97M-V on a cluster": -2.6}, "spread_in_decades": 2.3}]}, {"of": "From the path's start over the saddle. The molecule can desorb instead, so this doesn't rank gases by how readily they react. The products lie above this saddle, so the whole step can be far slower.", "rates": [{"celsius": 100, "log10_per_second": {"r²SCAN+rVV10": -4.7, "CCSD(T) on a cluster": -8.9, "HSE06-D3(BJ)": -5.9, "rev-vdW-DF2": -2.9, "RPBE": -5.4, "ωB97M-V on a cluster": -8.3}, "spread_in_decades": 6.0}, {"celsius": 200, "log10_per_second": {"r²SCAN+rVV10": -1.2, "CCSD(T) on a cluster": -4.5, "HSE06-D3(BJ)": -2.1, "rev-vdW-DF2": 0.3, "RPBE": -1.7, "ωB97M-V on a cluster": -4.0}, "spread_in_decades": 4.8}, {"celsius": 300, "log10_per_second": {"r²SCAN+rVV10": 1.1, "CCSD(T) on a cluster": -1.6, "HSE06-D3(BJ)": 0.3, "rev-vdW-DF2": 2.3, "RPBE": 0.7, "ωB97M-V on a cluster": -1.2}, "spread_in_decades": 3.9}, {"celsius": 400, "log10_per_second": {"r²SCAN+rVV10": 2.7, "CCSD(T) on a cluster": 0.4, "HSE06-D3(BJ)": 2.1, "rev-vdW-DF2": 3.7, "RPBE": 2.4, "ωB97M-V on a cluster": 0.8}, "spread_in_decades": 3.3}]}, {"of": "Backwards from the path's end over the saddle. The molecule can desorb instead, so this doesn't rank gases by how readily they react.", "rates": [{"celsius": 100, "log10_per_second": {"r²SCAN+rVV10": null, "CCSD(T) on a cluster": 10.7, "HSE06-D3(BJ)": null, "rev-vdW-DF2": null, "RPBE": null, "ωB97M-V on a cluster": 11.1}}, {"celsius": 200, "log10_per_second": {"r²SCAN+rVV10": null, "CCSD(T) on a cluster": 11.0, "HSE06-D3(BJ)": null, "rev-vdW-DF2": null, "RPBE": null, "ωB97M-V on a cluster": 11.3}}, {"celsius": 300, "log10_per_second": {"r²SCAN+rVV10": null, "CCSD(T) on a cluster": 11.2, "HSE06-D3(BJ)": null, "rev-vdW-DF2": null, "RPBE": null, "ωB97M-V on a cluster": 11.5}}, {"celsius": 400, "log10_per_second": {"r²SCAN+rVV10": null, "CCSD(T) on a cluster": 11.4, "HSE06-D3(BJ)": null, "rev-vdW-DF2": null, "RPBE": null, "ωB97M-V on a cluster": 11.6}}]}]}, "notes": ["This hydroxide can react further. The reaction energy leaves that out.", "HSE06-D3(BJ)'s exact exchange is on VASP's coarser grid (PRECFOCK = Fast). "], "states": {"about": "All of these are r²SCAN+rVV10's, unless a key names another method. An atom's number is its place in the cell, and a bonded neighbour is any atom within about 1.3 times the sum of the covalent radii, which at a saddle can be a mere contact. Energies count from the surface before the step, with any arriving gas far away. An imaginary wavenumber is from DFT's curvature along a direction that the optimiser's model gave, so its size is roughly a lower limit. Stiff vibrations are the harmonic ones above 1300 cm⁻¹, of the atoms around the reacting bonds alone. A slab's gap and edges are those of the whole thin slab at its k-points, surface states and underside included, so they aren't the material's own. Where a molecule has no bound empty level, its LUMO is a state of its box. The dipole is the whole cell's, and is positive where its positive end is on top. Bader's charges are from VASP's smooth valence density, in basins that critic2 found, and in tests lay up to 0.23 e from those of our DFT code (about 6% of Si's, and 10% of H's). ", "in_order": [{"state": "the surface before the step", "is": "a minimum", "lengths_Å": {"H109–Cl113": 2.94, "O105–H109": 0.97, "Zn112–Cl113": 2.13}, "stiff_vibrations_per_cm": [3755], "bonded_neighbours_Å": {"O105": "H109 0.97, Si82 1.67, Zn112 2.14", "H109": "O105 0.97", "Zn112": "O98 1.80, O105 2.14, Cl113 2.13", "Cl113": "Zn112 2.13"}, "bader_charges_e": {"O105": -1.44, "H109": 0.67, "Zn112": 1.25, "Cl113": -0.59}, "gap_eV": {"r²SCAN+rVV10": 5.79, "HSE06-D3(BJ)": 6.91}, "band_edges_from_the_vacuum_eV": {"r²SCAN+rVV10": {"highest_filled": -7.9, "lowest_empty": -2.11}, "HSE06-D3(BJ)": {"highest_filled": -8.77, "lowest_empty": -1.86}}, "dipole_e_Å": -0.13}, {"state": "the arriving gas", "is": "a molecule of H₂O", "lengths_Å": {"O114–H115": 0.96}, "stiff_vibrations_per_cm": [1629, 3778, 3882], "bonded_neighbours_Å": {"O114": "H115 0.96, H116 0.96", "H115": "O114 0.96"}, "bader_charges_e": {"O114": -1.25, "H115": 0.62}, "homo_lumo_gap_eV": {"r²SCAN+rVV10": 7.19, "HSE06-D3(BJ)": 7.95}}, {"state": "the path's start", "is": "a minimum", "energy_eV": -1.06, "lengths_Å": {"Zn112–O114": 2.04, "H115–O105": 3.11, "H109–Cl113": 2.54, "O114–H115": 0.96, "O105–H109": 0.97, "Zn112–Cl113": 2.18}, "stiff_vibrations_per_cm": [1642, 3321, 3691, 3823], "bonded_neighbours_Å": {"O105": "H109 0.97, Si82 1.66, Zn112 2.18", "H109": "O105 0.97", "Zn112": "O98 1.82, O114 2.04, O105 2.18, Cl113 2.18", "Cl113": "Zn112 2.18", "O114": "H115 0.96, H116 0.99, Zn112 2.04", "H115": "O114 0.96"}, "bader_charges_e": {"O105": -1.47, "H109": 0.68, "Zn112": 1.3, "Cl113": -0.64, "O114": -1.3, "H115": 0.68, "sum over the atoms from the gas": 0.06}, "gap_eV": {"r²SCAN+rVV10": 5.68, "HSE06-D3(BJ)": 6.68}, "dipole_e_Å": -0.01}, {"state": "the saddle", "is": "a saddle", "energy_eV": 0.4, "lengths_Å": {"Zn112–O114": 1.84, "H115–O105": 1.15, "H109–Cl113": 1.5, "O114–H115": 1.26, "O105–H109": 1.26, "Zn112–Cl113": 3.66}, "angles_deg": {"H115–O114–Zn112": 98, "Cl113–Zn112–O114": 74, "O114–H115–O105": 163, "H109–O105–H115": 100, "O105–H109–Cl113": 171, "Zn112–Cl113–H109": 58}, "imaginary_wavenumber_per_cm": 555, "stiff_vibrations_per_cm": [1393, 1603, 3817], "bonded_neighbours_Å": {"O105": "H115 1.15, Si82 1.62", "H109": "Cl113 1.50", "Zn112": "O98 1.79, O114 1.84, O104 2.19", "Cl113": "H109 1.50", "O114": "H116 0.96, Zn112 1.84", "H115": "O105 1.15"}, "bader_charges_e": {"O105": -1.46, "H109": 0.54, "Zn112": 1.33, "Cl113": -0.61, "O114": -1.25, "H115": 0.67}, "gap_eV": {"r²SCAN+rVV10": 5.08, "HSE06-D3(BJ)": 5.98}, "dipole_e_Å": -0.31, "other_bonds_since_the_reactants": "O104–Zn112 formed, and O105–Zn112 parted"}, {"state": "the path's end", "is": "a minimum", "energy_eV": 0.35, "lengths_Å": {"Zn112–O114": 1.81, "H115–O105": 1.02, "H109–Cl113": 1.34, "O114–H115": 1.54, "O105–H109": 1.6, "Zn112–Cl113": 3.7}, "stiff_vibrations_per_cm": [2125, 2707, 3835], "bonded_neighbours_Å": {"O105": "H115 1.02, Si82 1.62", "H109": "Cl113 1.34", "Zn112": "O98 1.79, O114 1.81, O104 2.25", "Cl113": "H109 1.34", "O114": "H116 0.96, Zn112 1.81", "H115": "O105 1.02"}, "bader_charges_e": {"O105": -1.48, "H109": 0.45, "Zn112": 1.3, "Cl113": -0.47, "O114": -1.26, "H115": 0.68}, "gap_eV": {"r²SCAN+rVV10": 5.72, "HSE06-D3(BJ)": 6.84}, "dipole_e_Å": -0.17, "other_bonds_since_the_reactants": "O104–Zn112 formed, and O105–Zn112 parted"}, {"state": "the surface after the step", "is": "a minimum", "lengths_Å": {"Zn112–O114": 1.81, "H115–O105": 1.0, "O114–H115": 1.62}, "stiff_vibrations_per_cm": [2985, 3832], "bonded_neighbours_Å": {"O105": "H115 1.00, Si82 1.61", "Zn112": "O98 1.79, O114 1.81, O104 2.24", "O114": "H116 0.96, Zn112 1.81", "H115": "O105 1.00"}, "bader_charges_e": {"O105": -1.52, "Zn112": 1.3, "O114": -1.26, "H115": 0.7}, "gap_eV": {"r²SCAN+rVV10": 5.6, "HSE06-D3(BJ)": 6.75}, "band_edges_from_the_vacuum_eV": {"r²SCAN+rVV10": {"highest_filled": -7.45, "lowest_empty": -1.85}, "HSE06-D3(BJ)": {"highest_filled": -8.39, "lowest_empty": -1.64}}, "dipole_e_Å": -0.1, "other_bonds_since_the_reactants": "O104–Zn112 formed, and O105–Zn112 parted"}, {"state": "the leaving gas", "is": "a molecule of HCl", "lengths_Å": {"H109–Cl113": 1.28}, "stiff_vibrations_per_cm": [2972], "bonded_neighbours_Å": {"H109": "Cl113 1.28", "Cl113": "H109 1.28"}, "bader_charges_e": {"H109": 0.29, "Cl113": -0.29}, "homo_lumo_gap_eV": {"r²SCAN+rVV10": 7.8, "HSE06-D3(BJ)": 8.31}}]}, "structures": {"about": "Positions in Å of the reacting groups and the atoms that hold them, with the vacuum along +z. The slab is periodic in its plane, so two bonded atoms may be printed a cell apart. The minima and saddles are r²SCAN+rVV10's.", "the path's start": "Si82 3.41 2.74 12.73; O98 3.39 -1.41 13.82; O104 6.88 -1.12 14.24; O105 3.22 2.02 14.21; H109 2.55 2.40 14.79; Zn112 3.06 -0.02 14.96; Cl113 1.40 0.63 16.22; O114 4.91 -0.02 15.82; H115 5.29 0.79 16.18; H116 5.60 -0.44 15.25", "the saddle": "Si82 3.39 2.82 12.81; O98 3.52 -1.55 13.91; O104 6.75 -1.15 14.16; O105 3.31 2.23 14.32; H109 2.40 1.62 14.95; Zn112 4.73 -0.44 14.60; Cl113 1.50 0.79 15.80; O114 5.08 1.14 15.49; H115 4.24 1.87 14.89; H116 5.98 1.47 15.47", "the path's end": "Si82 3.39 2.81 12.81; O98 3.49 -1.54 13.91; O104 6.75 -1.18 14.16; O105 3.25 2.20 14.31; H109 2.18 1.39 15.17; Zn112 4.68 -0.45 14.67; Cl113 1.40 0.64 15.97; O114 5.06 1.04 15.62; H115 4.08 1.95 14.84; H116 5.99 1.24 15.75"}, "run_times": ["search for the lowest product with the learned potential PET-MAD and D3(BJ), 2 runs (115 to 116 atoms): 664 to 821 s each on 16 vCPUs (AMD EPYC, Intel Xeon).", "first guesses at the step's saddles with the learned potential PET-MAD and D3(BJ), 2 runs (115 to 116 atoms): 460 to 486 s each on 16 vCPUs (AMD EPYC).", "relaxations with a learned potential, and not DFT, 3 runs (113 to 116 atoms): 20 to 43 s each on one shared H100.", "checks of the proposed structures with the learned potential PET-MAD and D3(BJ), 3 runs (115 to 116 atoms): 37 to 287 s each on 8 vCPUs (AMD EPYC, Intel Xeon).", "search for the step's paths with the learned potential PET-MAD and D3(BJ) (116 atoms): 4,579 s on 16 vCPUs (AMD EPYC).", "searches for saddles and their ends with a learned potential, and not DFT, 3 runs (116 atoms): 20 to 289 s each on one shared H100.", "single points of a molecule or a capped cluster in HSE06-D3(BJ), ωB97M-V, r²SCAN+rVV10, in a triple-zeta basis, in PySCF, 7 runs (2 to 19 atoms): 11 to 171 s each on 8 vCPUs (AMD EPYC, Intel Xeon).", "CCSD(T) of a molecule or a capped cluster in a triple-zeta basis, with MP2 in a quadruple-zeta one, in PySCF, 5 runs (16 to 19 atoms): 747 to 1,118 s each on 16 vCPUs (AMD EPYC, Intel Xeon).", "CCSD(T) of a molecule or a capped cluster in a triple-zeta basis, with MP2 in a quadruple-zeta one, in PySCF, 2 runs (2 to 3 atoms): 6 to 9 s each on 8 vCPUs (AMD EPYC, Intel Xeon)."]}